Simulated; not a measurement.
{"formula": "AgAu6Zn2", "space_group": "P-62m", "property": "plasma frequency and Fermi velocity", "method": {"name": "r²SCAN", "program": "The DFT code and BoltzTraP2 26.3.1", "known_error": "In our tests on 28 metals, its plasma frequencies missed the measured ones by 13% in the median and were mostly too high, most of all in the magnets Fe and FeSn, at 1.7 and 2.6 times the measured."}, "notes": ["BoltzTraP2 interpolated the bands from 759 irreducible k-points. The sums over the Fermi surface are at 300 K, without spin–orbit coupling. The plasma frequency is Drude's, unscreened. All electrons are taken to have one mean free path λ, which isn't calculated. Correlations that make electrons heavier are left out."], "structure": {"cell": {"a": 7.721, "c": 2.92}, "sites": [["Ag", "1a", 0, 0, 0], ["Au", "3f", 0.3663, 0, 0], ["Au", "3g", 0.6866, 0, 0.5], ["Zn", "2d", "1/3", "2/3", 0.5]], "relaxed_in": "r²SCAN", "starting_structure": "a calculated one from the Alexandria database"}, "values": {"plasma_frequency_eV": 6.73, "rms_fermi_velocity_1e5_m_per_s": 10.1, "resistivity_times_mean_free_path_1e-16_ohm_m2": 12.1, "lowest_plasma_frequency_eV": 6.56, "highest_plasma_frequency_eV": 7.05, "resistivity_times_mean_free_path_along_best_axis_1e-16_ohm_m2": 9.88, "resistivity_times_mean_free_path_along_worst_axis_1e-16_ohm_m2": 13.7}, "ground_state": {"method": "r²SCAN", "program": "dft", "energy_above_hull_meV_per_atom": 42, "magnetic_order": "none"}, "notes_on_the_results": {"notes": ["The plasma frequency is 6.56 eV in the ab plane and 7.05 along c, with a root mean square of 6.73. On their own k-mesh, these sums have 0.28 states per eV and atom at the Fermi level.", "The resistivity times λ is 13.7 × 10⁻¹⁶ Ω m² in the ab plane and 9.88 along c, with a harmonic mean of 12.1."]}, "run_times": {"this_property": ["r²SCAN single point with band energies (9 atoms, 350 k-points, bands at 63 k-points): 61 s on 4 vCPUs (Intel Xeon).", "r²SCAN single point with band energies, 6 runs (9 atoms, 350 k-points): from 18 s (bands at 144 k-points) to 85 s (bands at 759 k-points) on 16 vCPUs, summing to 3.3 min.", "BoltzTraP2, band interpolation and Boltzmann transport, 4 runs (9 atoms, 8 bands): from 10 s (144 irreducible k-points) to 18 s (759 irreducible k-points) on 4 vCPUs (AMD EPYC), summing to 58 s.", "Together these used 61 vCPU-minutes."]}}